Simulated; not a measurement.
{"formula": "PdPt2Bi4", "space_group": "C2/m", "property": "Bader charges", "method": {"name": "r²SCAN+rVV10, with Bader's analysis of the density", "program": "our DFT code", "known_error": "In our tests on over 100 crystals, our DFT code's and VASP's mean charges of an element differed by 0.01 e in the median, and by about 0.3 e at most, in perchlorates, where our DFT code's match a calculation with all the electrons."}, "notes": ["A Bader charge is not an oxidation state: in a salt it's usually smaller, and in an alloy it also counts how the atoms share the space.", "Our own script averages the atoms' charges, and gives any maximum of the density on a bond between two like atoms of a non-metal or metalloid to those atoms.", "Electrons between the atoms, as in an electride, count as an atom's unless the density has a maximum there.", "The values leave out spin–orbit coupling."], "values": {"mean_charges_e": {"Pd": -0.36, "Pt": -0.85, "Bi": 0.52}, "mean_basin_volumes_Å3": {"Pd": 19.1, "Pt": 23.5, "Bi": 26.3}}, "structure": {"cell": {"a": 13.273, "b": 4.215, "c": 7.175, "beta": 121.36}, "sites": [["Pd", "2a", 0, 0, 0], ["Pt", "4i", 0.2537, 0, 0.2663], ["Bi", "4i", 0.1206, 0, 0.4659], ["Bi", "4i", 0.3692, 0, 0.0349]], "relaxed_in": "r²SCAN+rVV10", "starting_structure": "a calculated one from the Alexandria database"}, "ground_state": {"method": "r²SCAN+rVV10", "program": "our DFT code", "energy_above_hull_meV_per_atom": 16, "magnetic_order": "none"}, "run_times": {"this_property": ["Our DFT code, r²SCAN+rVV10 single point with Bader charges (7 atoms, 540 k-points): 9 s on 16 vCPUs (AMD EPYC)."]}}